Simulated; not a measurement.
{"formula": "YRuZn", "space_group": "Pnma", "property": "plasma frequency and Fermi velocity", "method": {"name": "r²SCAN", "program": "The DFT code and BoltzTraP2 26.3.1", "known_error": "In our tests on 28 metals, its plasma frequencies missed the measured ones by 13% in the median and were mostly too high, most of all in the magnets Fe and FeSn, at 1.7 and 2.6 times the measured."}, "notes": ["BoltzTraP2 interpolated the bands from 1092 irreducible k-points. The sums over the Fermi surface are at 300 K, without spin–orbit coupling. The plasma frequency is Drude's, unscreened. All electrons are taken to have one mean free path λ, which isn't calculated. Correlations that make electrons heavier are left out."], "values": {"plasma_frequency_eV": 3.06, "rms_fermi_velocity_1e5_m_per_s": 3.46, "resistivity_times_mean_free_path_1e-16_ohm_m2": 19.8, "lowest_plasma_frequency_eV": 2.17, "highest_plasma_frequency_eV": 3.53, "resistivity_times_mean_free_path_along_best_axis_1e-16_ohm_m2": 15.1, "resistivity_times_mean_free_path_along_worst_axis_1e-16_ohm_m2": 35.1}, "structure": {"cell": {"a": 6.944, "b": 4.069, "c": 7.886}, "sites": [["Y", "4c", 0.0226, 0.25, 0.1834], ["Ru", "4c", 0.274, 0.25, 0.8775], ["Zn", "4c", 0.1511, 0.25, 0.5656]], "relaxed_in": "r²SCAN", "starting_structure": "a calculated one from the Alexandria database"}, "ground_state": {"method": "r²SCAN", "program": "dft", "energy_above_hull_meV_per_atom": 67, "magnetic_order": "none"}, "notes_on_the_results": {"notes": ["The plasma frequency is 3.53 eV along c, 3.30 along b and 2.17 along a, with a root mean square of 3.06. On their own k-mesh, these sums have 0.56 states per eV and atom at the Fermi level.", "The resistivity times λ is 15.1 × 10⁻¹⁶ Ω m² along c, 17.7 along b and 35.1 along a, with a harmonic mean of 19.8."]}, "run_times": {"this_property": ["r²SCAN single point with band energies, 7 runs (12 atoms, 224 k-points): from 15 s (bands at 69 k-points) to 44 s (bands at 1,092 k-points) on 16 vCPUs (Intel Xeon), summing to 3.0 min.", "BoltzTraP2, band interpolation and Boltzmann transport, 4 runs (12 atoms, 10 bands): from 3 s (69 irreducible k-points) to 9 s (1,092 irreducible k-points) on 4 vCPUs (AMD EPYC), summing to 20 s.", "Together these used 50 vCPU-minutes."]}}